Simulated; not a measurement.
{"formula": "AgAu6Zn4", "space_group": "I-42m", "property": "relaxed structure and formation energy", "method": {"name": "r²SCAN", "program": "dft", "known_error": "On alloys and other crystals with few anions or none in our tests, it missed measured formation enthalpies by 0.05 eV per atom and volumes by 1.5% on average. Its competing phases and elements may have used any of our builds. Put on one zero, their energies agreed within 0.13 meV per atom in nine of ten, but about one magnetic run in fifty ended in another state."}, "notes": ["A learned potential took the relaxation's first steps, and DFT finished it. No distortion of lower symmetry was looked for, except any that an order of spins or orbitals brings, so the crystal may be unstable against one.", "The values with spin–orbit coupling rest on a further run, with no atom moved. All the others leave it out.", "The hull is built from a list of measured and predicted phases of these elements, in the same method. Most of those were relaxed by a learned potential and then loosely by DFT, which in a few left the potential's cell as it was.", "In our tests the cohesive energies of 22 transition metals missed by 0.4 eV per atom on average, and a compound carries its elements' errors in proportion.", "The states at the Fermi level are averaged over about 0.1 eV.", "A label such as Au1 counts that element's sites, in the structure's order.", "The formation energy is relative to fcc Ag, fcc Au and hcp Zn.", "Our list of phases has no other structure of this formula, so none was compared."], "structure": {"cell": {"a": 5.344, "c": 13.415}, "sites": [["Ag", "2a", 0, 0, 0], ["Au", "4c", 0, 0.5, 0], ["Au", "8i", 0.2313, 0.2313, 0.1747], ["Zn", "8i", 0.2147, 0.2147, 0.3647]], "relaxed_in": "r²SCAN", "before_relaxation": {"source": "a calculated one from the Alexandria database", "space_group": "I-42m", "cell": {"a": 5.383, "c": 13.688}, "sites": [["Ag", "2a", 0, 0, 0], ["Au", "4c", 0, 0.5, 0], ["Au", "8i", 0.2269, 0.2269, 0.1755], ["Zn", "8i", 0.2124, 0.2124, 0.3647]]}}, "values": {"formation_energy_eV_per_atom": -0.099, "energy_above_hull_meV_per_atom": 93, "cohesive_energy_eV_per_atom": 2.76, "band_gap_eV": 0.0, "states_at_fermi_level_per_eV_per_atom": 0.24, "unenhanced_sommerfeld_coefficient_mJ_per_K2_per_mol_of_atoms": 0.57, "density_g_per_cm3": 13.45, "volume_Å3_per_atom": 17.41, "magnetic_order": "none", "formation_energy_with_spin_orbit_eV_per_atom": -0.097, "band_gap_with_spin_orbit_eV": 0.0, "states_at_fermi_level_with_spin_orbit_per_eV_per_atom": 0.24, "dimensions_of_bonding": 3, "is_polar": false, "nearest_neighbours_Å": {"Au–Zn": 2.55, "Ag–Au": 2.67}, "neighbours": {"Ag": "8 Au (4 at 2.67 and 4 at 2.92 Å) and 4 Zn at 2.82 Å [distorted cuboctahedron]", "Au1": "4 Zn at 2.63 Å, 2 Ag at 2.67 Å and 4 Au at 3.01 Å", "Au2": "5 Zn (1 at 2.55, 2 at 2.65 and 2 at 2.83 Å), 1 Ag at 2.92 Å and 2 Au at 3.01 Å", "Zn": "7 Au at 2.55 to 2.83 Å, 1 Ag at 2.82 Å and 1 Zn at 3.25 Å"}, "lowest_mixture_of_other_formulas": [{"formula": "Au5Zn3", "space_group": "Ibam", "share_of_atoms": 0.364, "formation_energy_eV_per_atom": -0.192, "structure_is_from": "the Materials Project"}, {"formula": "AgAu2Zn", "space_group": "P4/mmm", "share_of_atoms": 0.364, "formation_energy_eV_per_atom": -0.162, "structure_is_by_analogy": true}, {"formula": "AuZn", "space_group": "P2_13", "share_of_atoms": 0.273, "formation_energy_eV_per_atom": -0.232, "structure_is_by_analogy": true}], "energy_above_that_mixture_meV_per_atom": 93}, "notes_on_the_results": {"notes": ["The AuZn in the mixture lies 10 meV per atom below a measured form, which is in space group Pm-3m (COD 1510322).", "No lower state came from starting with parallel spins."]}, "run_times": {"relaxation_and_ground_state": ["The learned potential PET-MAD, first guess at the structure, which DFT may not use (11 atoms): 14 s on 4 vCPUs (Intel Xeon).", "r²SCAN single point, 5 runs (11 atoms): from 14 s (75 k-points, spin-polarised) to 41 s (512 k-points) on 4 vCPUs, summing to 1.9 min.", "r²SCAN relaxation (11 atoms, 200 k-points, 6 steps): 21 s on 16 vCPUs (Intel Xeon).", "r²SCAN single point with band energies (11 atoms, 243 k-points, bands at 128 k-points): 19 s on 16 vCPUs (AMD EPYC).", "r²SCAN single point with density of states (11 atoms, 147 k-points, 1,176-point k-mesh for the density of states): 8 s on 16 vCPUs (AMD EPYC).", "r²SCAN+SOC single point with density of states (11 atoms, 147 k-points, 1,176-point k-mesh for the density of states): 24 s on 16 vCPUs (AMD EPYC).", "Together these used 28 vCPU-minutes."]}}